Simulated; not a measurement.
{"formula": "ZnS", "space_group": "P6_3mc", "property": "surface energy and band edges", "of": {"face": "(1 0 -1 0)", "termination": "half a plane of ZnS, with ZnS at 1.10 Å beneath it as cut"}, "method": {"name": "r²SCAN on a slab, with HSE06 for the band edges that are marked so", "program": "dft", "known_error": "In our tests on ten faces, ionisation energies were on average 0.4 eV off in HSE06 and 0.8 in r²SCAN, and up to 1.1 and 1.7 too low (MgO), and seven faces' affinities 0.3 and 0.4 eV off on average, and up to 0.9 and 1.2; the surface energy is untested."}, "notes": ["The band edges are the crystal's own, and leave out the face's states in the gap.", "The cut leaves half of one plane on each side, and a face that ends in a whole plane can have very different values.", "The cut breaks 8.4 Zn–S (2.33 Å) bonds per nm², for the two new faces together.", "The slab is bare and stoichiometric. A learned potential (PET-OMat) chose its cut and starting positions, from which r²SCAN relaxed it, with its middle held. A reconstruction may have been missed.", "The remaining notes are on the crystal's structure and ground state.", "The gap in r²SCAN is typically 20 to 30% too narrow, by our tests."], "values": {"surface_energy_J_per_m2": 0.82, "ionisation_energy_eV": 6.38, "electron_affinity_eV": 3.66, "ionisation_energy_hse06_eV": 6.84, "electron_affinity_hse06_eV": 3.44, "gap_at_face_eV": 1.27, "filled_surface_states_above_valence_top_eV": 1.04, "empty_surface_states_below_conduction_bottom_eV": 0.43, "tensile_surface_stress_averaged_over_directions_N_per_m": -0.3, "outer_atoms_move_out_from_slab_middle_A": {"Zn": -0.52, "S": 0.21}}, "measured": ["Measured on ZnS (zincblende, F-43m): electron affinity 3.9 eV.", "Measured on ZnS (phase not stated): electron affinity 3.9 eV (300 K).", "Measured on ZnS (phase not stated): ionisation energy 7.5 eV.", "Measured on ZnS (phase not stated): ionisation energy 7.6 eV."], "structure": {"cell": {"a": 3.81, "c": 18.689}, "sites": [["Zn", "2a", 0, 0, 0], ["Zn", "2b", "1/3", "2/3", 0.1668], ["Zn", "2b", "1/3", "2/3", 0.8332], ["S", "2a", 0, 0, 0.1251], ["S", "2b", "1/3", "2/3", 0.2916], ["S", "2b", "1/3", "2/3", 0.9581]], "relaxed_in": "r²SCAN", "starting_structure": "a calculated one from the Materials Project", "slab": {"atoms": 72, "thickness_A": 19.8, "surface_cell": {"a": 3.81, "b": 18.69, "gamma": 90.0}}}, "ground_state": {"method": "r²SCAN", "program": "dft", "energy_above_hull_meV_per_atom": 0, "magnetic_order": "none"}, "notes_on_the_results": {"notes": ["Another cut of this face gives 0.91 J/m²."]}, "run_times": {"this_property": ["The learned potential PET-OMat, first guess at the structure, which DFT may not use (12 atoms): 10 s on 4 vCPUs (AMD EPYC).", "The learned potential PET-OMat, screening and relaxations of candidate slabs, 3 runs (at most 128 atoms): from 59 s (1 face) to 4.7 min (13 faces) on 16 vCPUs, summing to 7.0 min.", "r²SCAN relaxation in a fixed cell, 10 runs (cell with vacuum): from 25 s (72 atoms, 3 k-points, 3 steps) to 2.1 min (168 atoms, 2 k-points, 6 steps) on 16 vCPUs, summing to 10 min.", "r²SCAN single point, 12 runs (cell with vacuum): from 25 s (108 atoms, 2 k-points) to 2.2 min (168 atoms, 4 k-points) on 16 vCPUs (AMD EPYC), summing to 13 min.", "r²SCAN single point, 7 runs: from 20 s (12 atoms, 80 k-points) to 42 s (12 atoms, 176 k-points) on 4 vCPUs, summing to 3.6 min.", "r²SCAN single point with band energies, 5 runs (cell with vacuum): from 1.9 min (72 atoms, 12 k-points, bands at 15 k-points) to 5.4 min (168 atoms, 4 k-points, bands at 9 k-points) on 16 vCPUs (AMD EPYC), summing to 17 min.", "r²SCAN single point with band energies (12 atoms, 72 k-points, bands at 1 k-point): 8 s on 4 vCPUs (AMD EPYC).", "HSE06 single point (12 atoms, 72 k-points): 17 s on 16 vCPUs (AMD EPYC).", "HSE06 single point, 3 runs (cell with vacuum): from 10 min (48 atoms, 5 k-points) to 26 min (48 atoms, 4 k-points) on 16 vCPUs, summing to 52 min.", "HSE06 single point, 2 runs (108 atoms, 2 k-points, cell with vacuum): 77 min to 1.7 h each on 32 vCPUs (Intel Xeon).", "Together these used 124 vCPU-hours.", "These runs were for 5 cuts of its faces together."]}}